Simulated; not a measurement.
{"fragment": "SiH4", "formula": "SiH4", "face": "Ru(10-15)", "about": "Part of a network of reactions for the thermal atomic layer deposition of Ru on itself. The slab was cut from the crystal at rev-vdW-DF2's lattice (a = 2.711, c = 4.276 Å), and is 7.2 Å thick, with its lowest 50% of atoms held. It has narrow (0001) terraces, between steps of both close-packed sorts. In rev-vdW-DF2's tests of this slab with Cl, CO and an adatom, a finer k-mesh than the energies' moved an energy of adsorption by up to 0.01 eV (0.6%), a wider cell (where the site was the same) by 0.01 eV (0.6%), and more held layers by 0.13 eV (7.0%), where the percentages are of those energies' mean size.", "method": "Plane-wave PAW DFT. rev-vdW-DF2 made the structures and vibrations, from starts that learned potentials proposed, and r²SCAN+rVV10, optB88-vdW and RPBE are single points on those structures. optB88-vdW is close kin to rev-vdW-DF2, so their agreement shows little, and RPBE has no dispersion, so it binds large fragments too weakly. A star marks what is adsorbed. Each fragment is alone in its cell on a clean face, where a film that grows is crowded and rough. Energies are electronic, with no zero-point energy unless they say so. The slab is Ru80, with its lowest 40 atoms held, in a cell of 1.35 nm² by 22.5 Å, with a dipole correction. Its k-mesh is 2×2 shifted for structures and 3×3 for energies, which are extrapolated from a Gaussian smearing of 0.2 eV. Each energy had a search for lower electronic states. rev-vdW-DF2's also tested for a magnet, and the other methods have spin only where it found one. Free molecules and solids were relaxed in rev-vdW-DF2 too, in cells and meshes of their own, and each method has one cutoff for them and the slab. Atoms count as bonded within 1.22 times the sum of their covalent radii plus 0.1 Å, and hollows of different stacking aren't told apart. Wavenumbers are with the slab held still, so by the reduced mass the stretch of a bond to one of its atoms is too low, by up to about half where that atom is much the lighter.", "search": "The learned potential PET-MAD relaxed 32 starts, which were made by bringing the free molecule down onto the face, and as that could put its centre on the slab, 24 more that were docked. It then tried 16 changes to the lowest. Another learned potential relaxed 96 more starts. DFT relaxed 4 of the proposed structures.", "known_errors": ["Against 9 binding energies of H, O and small molecules on Ru, Rh and Ir, derived from measurements, the mean absolute error was 0.33 eV (29% of the mean size) in rev-vdW-DF2, 0.49 (43%) in r²SCAN+rVV10, 0.33 (29%) in optB88-vdW and 0.29 (25%) in RPBE. In rev-vdW-DF2, all of them were too strong. RPBE's error is mostly that of NH₃ and two alkanes, which it binds too weakly or not at all. In rev-vdW-DF2, 7 differences between them of over 0.2 eV (0.61 on average) were 25% off, and 100% had the right sign. So rev-vdW-DF2 missed our pass mark (0.2 eV and 25%, with differences under 50% off and 85% right in sign). Trends between faces are barely tested. No measured case had a halogen, a precursor or a large ligand, or was on Mo or a compound.", "A random 75 early fragments were searched again, about three times as hard and from another seed. In rev-vdW-DF2 that found a state over 0.1 eV lower (3% of a mean formation energy) in 6 of them, by at most 0.8 eV. The larger ones among them had had about 50 to 65 starts on PET-MAD, where later ones have 112."], "first_starts_that_became_something_else_on_PET-MAD": {"SiH3* + H*": 13, "SiH* + 3 H*": 6, "SiH2* + 2 H*": 3}, "outcome": "No minimum was found in which it stays whole. In rev-vdW-DF2 the lowest of its starts relaxed to SiH3* + H*.", "run_times": ["a search for a fragment's poses with the learned potential PET-MAD (85 atoms): 341 s on 16 vCPUs (AMD EPYC).", "relaxations with a learned potential, and not DFT (85 atoms): 22 s on one shared H100.", "rev-vdW-DF2 relaxation of a slab, 5 runs (80 to 85 atoms): 45 to 589 s each on 16 vCPUs (AMD EPYC, Intel Xeon).", "rev-vdW-DF2 single point on a slab, with a search for lower electronic states, 2 runs (80 atoms): 29 to 407 s each on 16 vCPUs (AMD EPYC).", "r²SCAN+rVV10 single point on a slab, with a search for lower electronic states (80 atoms): 156 s on 16 vCPUs (AMD EPYC).", "optB88-vdW single point on a slab, with a search for lower electronic states (80 atoms): 54 s on 16 vCPUs (AMD EPYC).", "RPBE single point on a slab, with a search for lower electronic states (80 atoms): 37 s on 16 vCPUs (AMD EPYC)."]}